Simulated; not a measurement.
{"formula": "Yb3Cu6Sn5", "space_group": "Immm", "property": "relaxed structure and formation energy", "method": {"name": "r²SCAN", "program": "dft", "known_error": "On alloys and other crystals with few anions or none in our tests, it missed measured formation enthalpies by 0.05 eV per atom and volumes by 1.5% on average. Its competing phases and elements may have used any of our builds. Put on one zero, their energies agreed within 0.13 meV per atom in nine of ten, but about one magnetic run in fifty ended in another state."}, "notes": ["A learned potential took the relaxation's first steps, and DFT finished it. No distortion of lower symmetry was looked for, except any that an order of spins or orbitals brings, so the crystal may be unstable against one.", "The hull is built from a list of measured and predicted phases of these elements, in the same method. Most of those were relaxed by a learned potential and then loosely by DFT, which in a few left the potential's cell as it was.", "In our tests the cohesive energies of 22 transition metals missed by 0.4 eV per atom on average, and a compound carries its elements' errors in proportion.", "The states at the Fermi level are averaged over about 0.1 eV.", "A label such as Yb1 counts that element's sites, in the structure's order.", "The formation energy is relative to fcc Yb, fcc Cu and grey Sn.", "Our list of phases has no other structure of this formula, so none was compared.", "r²SCAN binds trivalent Yb too weakly, by about 0.6 eV for each Yb atom beyond its usual error, and divalent YbCl₂ by 0.4, in our tests against measurement. It also puts Yb's filled 4f levels too high, which narrows the gap of a compound of divalent Yb or closes it. r²SCAN puts grey tin, the reference for Sn, about 0.1 eV per atom too far below white tin, the metal (against the real difference in Mehl et al., arXiv:2010.07168). So a metal's formation energy can be about 0.1 eV too high for each Sn atom, as our fit to measured intermetallics also finds, with a wide scatter. That changes its energy above the hull only where elemental Sn is a competing phase."], "structure": {"cell": {"a": 4.332, "b": 9.879, "c": 12.651}, "sites": [["Yb", "2a", 0, 0, 0], ["Yb", "4i", 0, 0, 0.3084], ["Cu", "4h", 0, 0.1916, 0.5], ["Cu", "8l", 0, 0.2829, 0.12], ["Sn", "2d", 0.5, 0, 0.5], ["Sn", "8l", 0, 0.3475, 0.3311]], "relaxed_in": "r²SCAN", "before_relaxation": {"source": "a measured one from the Crystallography Open Database", "space_group": "Immm", "cell": {"a": 4.365, "b": 9.834, "c": 12.827}, "sites": [["Yb", "2a", 0, 0, 0], ["Yb", "4i", 0, 0, 0.3082], ["Cu", "4h", 0, 0.193, 0.5], ["Cu", "8l", 0, 0.2832, 0.1217], ["Sn", "2d", 0.5, 0, 0.5], ["Sn", "8l", 0, 0.3474, 0.3307]]}}, "values": {"formation_energy_eV_per_atom": -0.366, "energy_above_hull_meV_per_atom": 2, "cohesive_energy_eV_per_atom": 3.63, "band_gap_eV": 0.0, "states_at_fermi_level_per_eV_per_atom": 0.66, "unenhanced_sommerfeld_coefficient_mJ_per_K2_per_mol_of_atoms": 1.55, "density_g_per_cm3": 9.16, "volume_Å3_per_atom": 19.34, "magnetic_order": "none", "formation_energy_with_spin_orbit_eV_per_atom": -0.371, "band_gap_with_spin_orbit_eV": 0.0, "states_at_fermi_level_with_spin_orbit_per_eV_per_atom": null, "dimensions_of_bonding": 3, "is_polar": false, "nearest_neighbours_Å": {"Cu–Sn": 2.59, "Yb–Cu": 3.08}, "neighbours": {"Yb1": "4 Cu at 3.18 Å, 8 Sn at 3.39 Å and 2 Yb at 3.90 Å [4 more Cu at 3.74 Å]", "Yb2": "6 Cu (2 at 3.08 and 4 at 3.18 Å), 8 Sn (4 at 3.17, 2 at 3.25 and 2 at 3.45 Å) and 1 Yb at 3.90 Å [2 more Cu at 3.67 Å]", "Cu1": "4 Sn (2 at 2.63 and 2 at 2.88 Å), 4 Cu at 2.66 Å and 2 Yb at 3.08 Å", "Cu2": "4 Sn (2 at 2.59, 1 at 2.63 and 1 at 2.75 Å), 3 Cu (2 at 2.66 and 1 at 3.04 Å) and 3 Yb at 3.18 Å", "Sn1": "8 Cu (4 at 2.63 and 4 at 2.88 Å) and 4 Yb at 3.25 Å", "Sn2": "4 Cu (2 at 2.59, 1 at 2.63 and 1 at 2.75 Å), 1 Sn at 3.01 Å and 5 Yb (2 at 3.17, 2 at 3.39 and 1 at 3.45 Å)"}, "lowest_mixture_of_other_formulas": [{"formula": "YbCu2Sn2", "space_group": "C2/m", "share_of_atoms": 0.625, "formation_energy_eV_per_atom": -0.348, "structure_is_by_analogy": true}, {"formula": "Yb3Cu8Sn4", "space_group": "P6_3mc", "share_of_atoms": 0.268, "formation_energy_eV_per_atom": -0.339, "structure_is_by_analogy": true}, {"formula": "YbCuSn", "space_group": "Pnma", "share_of_atoms": 0.107, "formation_energy_eV_per_atom": -0.554, "structure_is_from": "Alexandria"}], "energy_above_that_mixture_meV_per_atom": 2}, "measured": ["Measured at an unlisted temperature: a = 4.365 Å, b = 9.834 Å and c = 12.827 Å (Fornasini et al., Journal of Solid State Chemistry 177, 1919, 2004; COD 1537069). The relaxed volume is 1.7% smaller. In the measured cell, the relaxed fractional coordinates put every atom within 0.03 Å of its measured place.", "Measured: volume 19.66 Å³/atom (diffraction)."], "notes_on_the_results": {"notes": ["The values with spin–orbit coupling rest on a further run, with no atom moved. All the others leave it out. The states vary steeply with energy near the Fermi level, so their average can be far from the density at that level itself.", "The relaxed crystal is itself among the listed phases, one from the Materials Project, and the Materials Project or the COD lists a sample in its space group.", "No lower state came from starting with parallel or opposed spins."]}, "run_times": {"relaxation_and_ground_state": ["The learned potential PET-MAD, first guess at the structure, which DFT may not use (14 atoms): 17 s on 4 vCPUs (AMD EPYC).", "r²SCAN single point, 4 runs (14 atoms): from 20 s (40 k-points, spin-polarised) to 24 s (192 k-points, light settings) on 4 vCPUs (AMD EPYC), summing to 86 s.", "r²SCAN single point, 9 runs: from 13 s (14 atoms, 135 k-points, spin-polarised, light settings) to 46 s (28 atoms, 96 k-points, spin-polarised, light settings) on 16 vCPUs (AMD EPYC), summing to 3.9 min.", "r²SCAN relaxation (14 atoms, 135 k-points, 6 steps): 21 s on 16 vCPUs (AMD EPYC).", "r²SCAN single point (14 atoms, 135 k-points, spin-polarised, light settings): 3.3 min on 16 vCPUs (AMD EPYC).", "r²SCAN single point with band energies (14 atoms, 160 k-points, bands at 135 k-points): 20 s on 16 vCPUs (AMD EPYC).", "r²SCAN single point with density of states (14 atoms, 81 k-points, 648-point k-mesh for the density of states): 14 s on 16 vCPUs (Intel Xeon).", "r²SCAN+SOC single point with density of states (14 atoms, 81 k-points, 648-point k-mesh for the density of states): 66 s on 16 vCPUs (AMD EPYC).", "Together these used 2.6 vCPU-hours."]}}